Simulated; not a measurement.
{"stack_from_the_bottom_up": "C54 TiSi2(001) | about 7.5 H atoms per nm² | C54 TiSi2(001)", "subject": "The electrical resistance and the adhesion of a join that holds foreign atoms, such as an etch, a precursor or the air leaves, as at the floor of a via in a chip's wiring.", "series": ["Conductors on both sides of about 7.5 H atoms per nm² (what changes is the conductor)", "About 7.5 foreign atoms per nm² between two crystals of C54 TiSi2(001) (what changes is their element)"], "method": {"structure": "Plane-wave PAW r²SCAN in our DFT code, at 0 K, with a smooth cutoff centred on 510 eV and no spin–orbit coupling. The slab has 94 atoms and 59 Å², with vacuum beyond it and a dipole correction. Its crystals share one plane lattice, at which each bulk was relaxed along the normal. Each lead's outer planes keep that bulk's spacing, and the upper ones move as one block. The rest was relaxed with 12 k-points in the plane and 0.2 eV of Gaussian smearing, without spin.", "search": "The learned potentials PET-MAD-XS and PET-MAD proposed forms, in 1,215 relaxations and short anneals. Those varied each crystal's translation and twin, the foreign atoms' places, those of a compound's unlike atoms, and the number of each lead's atoms at its face (by whole formula units), which come from or go to its bulk. 2 of 4 independent searches ended within 0.01 J/m² of PET-MAD's lowest. r²SCAN relaxed 12 forms, and the lowest that kept both leads' crystals whole is given. The faces, their orientation and the repeat were chosen, and the foreign atoms were kept at the join and from forming a gas's molecules, so their loss wasn't tried.", "resistance": "Landauer transmission at zero bias between two semi-infinite perfect crystals, from plane-wave PAW DFT in our DFT code, in r²SCAN, PBEsol and LAK (the meta-GGA of Lebeda, Aschebrock and Kümmel), all on one structure. The junction's potential comes from a slab of 193 atoms, with about 15 Å or more of each crystal, k-points that span 38 Å or more, a Gaussian smearing of 0.1 eV and no search for lower electronic states. Each crystal's potential comes from a bulk run of its own. The plane waves fade out smoothly around 510 eV in r²SCAN, 480 eV in PBEsol and 570 eV in LAK. The conductance per area, G, is averaged over the electrons' energies at 300 K, with the atoms at rest, and is summed over 100 inequivalent k-points in r²SCAN, on a fixed mesh of 14×14. With G₁ and G₂ the perfect crystals' ballistic conductances, the specific resistance is 1/G − (1/G₁ + 1/G₂)/2, a formula that takes the arriving electrons' directions to be randomised. 1 fΩ m² is 10⁻¹⁵ Ω m².", "adhesion": "The work of separation is the least that was found for a cut at the join, with the foreign atoms free to take any place on either face, so a fast crack may need more. The leads' atoms only relax after each such move, though that can rebuild a face. None comes from or goes to the bulk on parting, so the faces keep any vacancies of the join. The potentials relaxed 1,109 partings, and r²SCAN their best 6. Those came from two independent searches, whose works differed by 0.03 J/m² (1.0%). They tried other places for the foreign atoms only in cuts that ran among them or within about a plane of the nearest, though then from any depth, and only relaxed the other cuts. Each half keeps the stack's plane lattice, and was shaken and relaxed by r²SCAN, with no other search for reconstructions. The energies are single points with 28 k-points and 0.15 eV of smearing, extrapolated to none, each with a search for lower electronic states, which tries other magnetic orders in r²SCAN only. PBEsol and RPBE use r²SCAN's structures, scaled evenly to their own mean volume of the two leads."}, "checks_and_errors": {"resistance": "This method missed its lab check. On sharp joins of 27 pairs of elemental metals, the main method differed from the resistances measured in cold, mostly sputtered multilayers by a factor of 1.8 on average, with 16 too high, and several off by over threefold. A magnet counted by a quarter of the sum of its two spins' resistances. Without the 4 pairs that mix most in those samples the mean factor was 1.6. Where two pairs' measurements differ by over 75%, it ordered them rightly 83% of the time. Through a layer of h-BN it was many orders of magnitude under the one measurement, whose transferred sheet may not have been in clean contact. We found no usable measurement for a conducting liner, a residue or a compound's join. As a second code, SIESTA with TBtrans repeated 88 of our smaller junctions in PBEsol, on the same structures and by the same formula. Of those, 53 had a liner or residue, and 81 were drawn at random. It gave no result on 2 more. It hadn't finished 2 more. Our DFT code's whole resistance differed from SIESTA's by a median 1.9%, and by at most 17%.", "adhesion": "Works of adhesion missed our lab check, on 12 similar pairs, nearly all with Cu. Clean cells at 0 K differed from the measurements, most of which were made hot, by 99% of their size on average (10 too high).", "our_tests_of_these_stacks": "In 12 stacks, longer leads with refined k-points moved the resistance by under 4%, but by 9% through graphene. In eight, denser k-points moved the work by under 1%. The structure is far less sure. Nearly tied forms have differed twofold in resistance. In ten such joins a repeat of 1.6 to 2 times the area, with nearly the same amount, changed the resistance by a median 11% and by up to 33%. It changed the work by a median 11% and by up to 43%, except that the weakest join's doubled. Those changes include any misses of the searches. In 12 drawn at random, a search of twice the effort from another seed ended over 0.01 J/m² lower twice and higher twice, by up to 0.09 J/m² (about 4% of a typical work). ", "limits": "A join with foreign atoms is in the lowest form that was found with the conductors' faces free to rearrange, and not as a process would leave it. Leads of one conductor are aligned or twinned, so their clean join has no ordinary grain boundary and little or no resistance, whereas two conductors' has its own. The repeat is too small for wide islands. Semilocal functionals can make an oxide or a halide conduct too well."}, "layers_in_r²SCAN": {"lower TiSi2": {"crystal": "C54", "axes_of_its_indices_A": [4.8, 8.2, 8.5], "surface_cells": 3, "principal_strains_in_the_plane_percent": [0.0, 0.0], "strain_along_the_normal_percent": 0.0}, "H": {"atoms": {"H": 4}, "atoms_per_nm2": 6.8, "range_of_their_heights_A": 4.26}, "upper TiSi2": {"crystal": "C54", "axes_of_its_indices_A": [4.8, 8.2, 8.5], "surface_cells": 3, "principal_strains_in_the_plane_percent": [0.0, 0.0], "strain_along_the_normal_percent": 0.0, "least_angle_between_its_closest_rows_and_those_of_the_crystal_below_deg": 0}, "the_conductor's_atoms_at_the_join_beyond_two_perfect_faces": 0}, "resistance": {"by_method": {"r²SCAN": {"specific_resistance_fOhm_m2": 1.18, "conductance_per_fOhm_m2": 0.3292, "perfect_crystal's_ballistic_conductance_per_fOhm_m2": 0.539, "percent_of_channels_reflected": 38.9, "change_in_the_resistance_on_every_other_k_point_percent": 5.0}, "PBEsol": {"specific_resistance_fOhm_m2": 1.17, "conductance_per_fOhm_m2": 0.3302, "perfect_crystal's_ballistic_conductance_per_fOhm_m2": 0.538, "percent_of_channels_reflected": 38.6, "change_in_the_resistance_on_every_other_k_point_percent": 4.8}, "LAK": {"specific_resistance_fOhm_m2": 1.17, "conductance_per_fOhm_m2": 0.3302, "perfect_crystal's_ballistic_conductance_per_fOhm_m2": 0.538, "percent_of_channels_reflected": 38.6, "program's_estimate_of_the_k_sum's_error_in_the_conductance_percent": 0.7}}, "range_across_methods_as_percent_of_their_mean": 1.0, "what_it_adds_to_a_via_of_10_by_10_nm_in_r²SCAN_ohm": 11.8}, "adhesion": {"the weakest cut": {"work_of_separation_J_m2": {"r²SCAN": 3.3, "PBEsol": 3.68, "RPBE": 2.81}, "H_atoms_on_each_half": {"lower": 1, "upper": 3}, "outer_layers_of_each_relaxed_half_ending_at_its_face": {"lower": "6 Si + 3 Ti / 6 Si + 3 Ti / 1 H", "upper": "6 Si + 3 Ti / 6 Si + 3 Ti / 3 H"}, "work_functions_of_the_parted_faces_in_r²SCAN_eV": {"lower half": 3.92, "upper half": 4.05}}}, "other_low_forms": [{"r²SCAN_energy_over_the_given_form_J_m2": 0.008, "r²SCAN_specific_resistance_fOhm_m2": 1.18}, {"r²SCAN_energy_over_the_given_form_J_m2": 0.019, "r²SCAN_specific_resistance_fOhm_m2": 1.18}], "with_copper_for_comparison": {"Cu(111) | about 7.5 H atoms per nm² | Cu(111)": {"specific_resistance_fOhm_m2": {"r²SCAN": 0.146, "PBEsol": 0.135, "LAK": 0.157}, "work_of_separation_J_m2": {"r²SCAN": 2.2, "PBEsol": 2.46, "RPBE": 1.49}}}, "bonds_and_charges_in_r²SCAN": {"H": {"its_atoms": {"H": {"atoms": 4, "mean_bader_charge_e": -0.63}}, "their_neighbours": {"H-H": {"shortest_A": 2.18}, "H-Si": {"shortest_A": 1.83}, "H-Ti": {"shortest_A": 1.84, "within_2.11_A": {"for_each_atom": 2.0, "mean_A": 1.85}}}, "the_leads'_atoms_within_its_range_of_heights": {"Si": {"atoms": 12, "mean_bader_charge_e": -0.52}, "Ti": {"atoms": 6, "mean_bader_charge_e": 1.26}}, "the_leads'_atoms_that_it_touches_beyond_that_range": {"Ti": {"atoms": 4, "mean_bader_charge_e": 1.28}}}, "the leads' deeper relaxed planes": {"lower TiSi2": {"Si": {"atoms": 12, "mean_bader_charge_e": -0.58}, "Ti": {"atoms": 4, "mean_bader_charge_e": 1.25}}, "upper TiSi2": {"Ti": {"atoms": 4, "mean_bader_charge_e": 1.25}, "Si": {"atoms": 12, "mean_bader_charge_e": -0.58}}}, "net_bader_charge_e_per_nm2": {"H": -4.3}}, "notes": ["From the bottom up, the repeat's layers of atoms around the H are 6 Si + 3 Ti / 6 Si + 3 Ti / 2 H / 6 Si + 3 Ti / 6 Si + 3 Ti / 2 H / 6 Si + 3 Ti / 6 Si + 3 Ti, with 2.1, 1.1, 1.0, 2.2, 1.0, 1.1 and 2.1 Å between their mean heights. The plane there that the fewest bonds between the leads' atoms cross has 98% as many as in the lower crystal, counting a bond as fading from 2.62 to 2.93 Å."], "structure": {"about": "The relaxed slab. Its first 18 atoms and its next 18 are perfect crystal, which the lower and the upper lead continue.", "cell_A": [[8.2279, 0.0, 0.0], [-4.114, 7.1682, 0.0], [0.0, 0.0, 33.0]], "atoms_A": [["Si", 2.777, 4.779, 8.63], ["Si", -1.337, 2.389, 8.63], ["Si", 2.777, 0.0, 8.63], ["Si", 1.337, 2.389, 8.63], ["Si", 5.451, 0.0, 8.63], ["Si", 5.451, 4.779, 8.63], ["Ti", 0.0, 4.779, 8.63], ["Ti", 4.114, 2.389, 8.63], ["Ti", 0.0, 0.0, 8.63], ["Si", 3.394, 3.584, 6.5], ["Si", 7.508, 1.195, 6.5], ["Si", -0.72, 5.973, 6.5], ["Si", 0.72, 3.584, 6.5], ["Si", 4.834, 1.195, 6.5], ["Si", -3.394, 5.973, 6.5], ["Ti", 2.057, 5.973, 6.5], ["Ti", -2.057, 3.584, 6.5], ["Ti", 2.057, 1.195, 6.5], ["Ti", 0.002, 2.386, 23.725], ["Ti", 4.116, -0.003, 23.725], ["Ti", 4.116, 4.776, 23.725], ["Si", 6.893, -0.003, 23.725], ["Si", -1.335, 4.776, 23.725], ["Si", 2.779, 2.386, 23.725], ["Si", 1.339, -0.003, 23.725], ["Si", 1.339, 4.776, 23.725], ["Si", 5.453, 2.386, 23.725], ["Ti", 6.173, 1.192, 25.856], ["Ti", -2.055, 5.97, 25.856], ["Ti", 2.059, 3.581, 25.856], ["Si", 3.396, 5.97, 25.856], ["Si", -0.718, 3.581, 25.856], ["Si", 3.396, 1.192, 25.856], ["Si", 0.722, 1.192, 25.856], ["Si", 0.722, 5.97, 25.856], ["Si", 4.836, 3.581, 25.856], ["Si", -0.552, 5.803, 15.176], ["Si", 3.421, 3.505, 15.115], ["Si", 7.487, 1.154, 15.051], ["Si", 4.67, 6.145, 15.182], ["Si", 0.714, 3.603, 15.085], ["Si", 4.832, 1.286, 15.07], ["Ti", 2.052, 1.177, 15.054], ["Ti", 2.059, 5.967, 15.069], ["Ti", -2.05, 3.604, 15.041], ["Si", 2.787, 2.428, 12.921], ["Si", 6.857, 0.018, 12.919], ["Si", -1.198, 4.742, 12.854], ["Si", 1.201, 0.04, 12.858], ["Si", 1.368, 4.744, 12.934], ["Si", 5.442, 2.36, 12.901], ["Ti", -0.001, 2.39, 12.928], ["Ti", -0.014, 7.15, 12.959], ["Ti", 4.129, 4.794, 12.966], ["Si", 3.375, 1.193, 10.796], ["Si", 3.378, 5.967, 10.785], ["Si", -0.736, 3.552, 10.752], ["Si", 0.738, 1.225, 10.753], ["Si", 0.741, 5.974, 10.787], ["Si", 4.85, 3.592, 10.791], ["Ti", 2.061, 3.584, 10.761], ["Ti", 6.167, 1.192, 10.759], ["Ti", -2.055, 5.974, 10.775], ["Ti", -2.05, 5.988, 17.302], ["Ti", 2.051, 3.561, 17.315], ["Ti", 6.171, 1.198, 17.287], ["Si", -0.712, 3.562, 17.271], ["Si", 3.559, 1.02, 17.174], ["Si", 3.398, 5.879, 17.286], ["Si", 0.742, 6.011, 17.305], ["Si", 4.808, 3.66, 17.241], ["Si", 0.554, 1.362, 17.18], ["Ti", 0.003, 4.775, 19.428], ["Ti", 4.101, 2.371, 19.39], ["Ti", 0.016, 0.015, 19.397], ["Si", -1.366, 2.422, 19.422], ["Si", -1.199, 7.126, 19.498], ["Si", 2.788, 4.805, 19.455], ["Si", 1.2, 2.423, 19.502], ["Si", 1.373, 7.148, 19.437], ["Si", 5.443, 4.737, 19.435], ["Ti", -2.059, 3.581, 21.595], ["Ti", 2.057, 1.191, 21.581], ["Ti", 2.063, 5.973, 21.597], ["Si", 7.489, 1.191, 21.569], ["Si", -0.736, 5.94, 21.602], ["Si", 3.38, 3.573, 21.565], ["Si", 0.738, 3.613, 21.603], ["Si", 4.852, 1.198, 21.571], ["Si", -3.373, 5.972, 21.56], ["H", 1.487, 0.258, 18.308], ["H", -1.486, 6.907, 14.047], ["H", -2.63, 5.046, 14.051], ["H", 2.631, 2.12, 18.306]]}, "run_times": ["r²SCAN relaxation of a bulk crystal, in our DFT code (6 atoms): 27 s on 8 vCPUs (AMD EPYC).", "r²SCAN relaxation of the bulk crystals on their common plane lattice, in our DFT code (6 atoms): 45 s on 16 vCPUs (AMD EPYC).", "search for the stack's forms with the learned potentials PET-MAD-XS and PET-MAD, 4 runs (94 atoms): 1,027 to 2,021 s each on 16 vCPUs (AMD EPYC, Intel Xeon).", "r²SCAN relaxation of the stack, in our DFT code, 12 runs (94 atoms): 121 to 441 s each on 16 vCPUs (AMD EPYC, AMD EPYC 9755, Intel Xeon, Intel Xeon 6975P-C).", "r²SCAN single point, in our DFT code, 5 runs (39 to 94 atoms): 580 to 963 s each on 16 vCPUs (AMD EPYC, Intel Xeon, Intel Xeon 6975P-C).", "search for the weakest cut with the learned potentials PET-MAD-XS and PET-MAD, 2 runs (94 atoms): 217 to 290 s each on 16 vCPUs (AMD EPYC).", "r²SCAN relaxation of one of the parted halves, in our DFT code, 12 runs (36 to 58 atoms): 58 to 183 s each on 16 vCPUs (AMD EPYC 9755, Intel Xeon, Intel Xeon 6975P-C).", "PBEsol relaxation of a bulk crystal, in our DFT code (6 atoms): 28 s on 16 vCPUs (AMD EPYC).", "PBEsol single point, in our DFT code, 3 runs (39 to 94 atoms): 136 to 762 s each on 16 vCPUs (AMD EPYC, AMD EPYC 9755, Intel Xeon).", "RPBE relaxation of a bulk crystal, in our DFT code (6 atoms): 38 s on 16 vCPUs (AMD EPYC).", "RPBE single point, in our DFT code, 3 runs (39 to 94 atoms): 252 to 384 s each on 16 vCPUs (AMD EPYC, AMD EPYC 9755, Intel Xeon).", "r²SCAN transmission in our DFT code, 2 runs (193 atoms): 73 to 79 s each on one H100.", "PBEsol transmission in our DFT code (193 atoms): 1,278 s on 32 vCPUs (AMD EPYC 9755).", "LAK transmission in our DFT code (193 atoms): 828 s on 32 vCPUs (AMD EPYC).", "LAK transmission in our DFT code (193 atoms): 373 s on one H100.", "r²SCAN transmission in our DFT code (193 atoms): 772 s on 32 vCPUs (AMD EPYC)."]}